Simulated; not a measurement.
{"series": "Defects on N's site in InN, at a charge of +1, as scatterers of heat", "what_changes": "the guest", "about": "These values are gathered from the members' own records, and the series may have further members that aren't given here. A pair of members is compared in the methods that have both. The methods disagree on it if two put it in opposite orders, each by more than any stated margin, and it's otherwise too close to tell if one is within that margin. Signs are counted likewise. A percentage is null where the mean size is within the margin. Agreement between methods doesn't show that they're right.", "quantities": [{"quantity": "the thermal resistivity that 1e20 defects per cm³ add at 300 K, in m K/kW", "methods_and_checks": ["Each value is from VASP's force constants in that method, our T-matrix for one defect, and phono3py's Boltzmann equation, with our own sum over the three lowest branches. HSE06 and PBEsol take part of their force constants from r²SCAN, so the three aren't independent. Scattering by free carriers is left out, and for dopants that give them the measured added resistivity is typically four times r²SCAN's. For other impurities r²SCAN's is typically off by a factor of 1.6, either way. Both missed our pass mark of 1.5. Defects nearly always lower the conductivity, so the tally of signs says little here."], "members": [{"member": "a vacancy", "r²SCAN": 18.0, "HSE06": 16.2, "PBEsol": 18.6}, {"member": "O", "r²SCAN": 1.87, "HSE06": 1.98, "PBEsol": 1.91}], "agreement": {"all methods": {"on_each_member's_sign": {"agree": 2, "disagree": 0}, "on_each_pair's_order": {"agree": 1, "disagree": 0}}, "HSE06 against r²SCAN": {"on_each_member's_sign": {"agree": 2, "disagree": 0}, "on_each_pair's_order": {"agree": 1, "disagree": 0}, "mean_difference": -0.845, "mean_absolute_difference_as_percent_of_the_mean_size": 9.6, "mean_absolute_difference_in_changes_between_members_as_percent_of_their_mean_size": 11.8}, "PBEsol against r²SCAN": {"on_each_member's_sign": {"agree": 2, "disagree": 0}, "on_each_pair's_order": {"agree": 1, "disagree": 0}, "mean_difference": 0.32, "mean_absolute_difference_as_percent_of_the_mean_size": 3.2, "mean_absolute_difference_in_changes_between_members_as_percent_of_their_mean_size": 3.5}}}, {"quantity": "the fall in the conductivity, as a mean over directions, at 300 K with 1e20 defects per cm³, in per cent", "methods_and_checks": ["Each value is from VASP's force constants in that method, our T-matrix for one defect, and phono3py's Boltzmann equation, with our own sum over the three lowest branches. HSE06 and PBEsol take part of their force constants from r²SCAN, so the three aren't independent. Scattering by free carriers is left out, and for dopants that give them the measured added resistivity is typically four times r²SCAN's. For other impurities r²SCAN's is typically off by a factor of 1.6, either way. Both missed our pass mark of 1.5. Defects nearly always lower the conductivity, so the tally of signs says little here."], "members": [{"member": "a vacancy", "r²SCAN": 67.2, "HSE06": 67.4, "PBEsol": 66.9}, {"member": "O", "r²SCAN": 17.6, "HSE06": 20.2, "PBEsol": 17.2}], "agreement": {"margin": 1.0, "all methods": {"on_each_member's_sign": {"agree": 2, "disagree": 0}, "on_each_pair's_order": {"agree": 1, "disagree": 0}}, "HSE06 against r²SCAN": {"on_each_member's_sign": {"agree": 2, "disagree": 0}, "on_each_pair's_order": {"agree": 1, "disagree": 0}, "mean_difference": 1.4, "mean_absolute_difference_as_percent_of_the_mean_size": 3.3, "mean_absolute_difference_in_changes_between_members_as_percent_of_their_mean_size": 4.8}, "PBEsol against r²SCAN": {"on_each_member's_sign": {"agree": 2, "disagree": 0}, "on_each_pair's_order": {"agree": 1, "disagree": 0}, "mean_difference": -0.35, "mean_absolute_difference_as_percent_of_the_mean_size": 0.8, "mean_absolute_difference_in_changes_between_members_as_percent_of_their_mean_size": 0.2}}}]}